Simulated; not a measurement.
{"formula": "Sc3MgRh2", "space_group": "P4/mmm", "property": "surface energy and work function", "of": {"face": "(1 0 0)", "termination": "half a plane of Sc, with MgRh2 at 1.62 Å beneath it as cut"}, "method": {"name": "r²SCAN on a slab", "program": "dft", "known_error": "In our r²SCAN tests, work functions were 0.2 eV too low on average and up to 0.7 (37 faces of 16 crystals), and five elements' mean surface energies within 21% of measurement; compounds' are untested."}, "notes": ["The surface stress is rough: in our test on one face of a metal, it went from 0.8 to 1.9 N/m with the mesh and the thickness.", "The cut leaves half of one plane on each side, and a face that ends in a whole plane can have very different values.", "The cut breaks 22.9 Sc–Rh (2.75 to 2.82 Å), 22.9 Sc–Sc (3.17 to 3.24 Å), 11.5 Sc–Mg (3.19 Å), 5.7 Rh–Rh (3.24 Å) and 2.9 Mg–Mg (3.24 Å) bonds per nm², for the two new faces together.", "The slab is bare and stoichiometric. A learned potential (PET-OMat) chose its cut and starting positions, from which r²SCAN relaxed it. A reconstruction may have been missed, and no other thickness was tried."], "caution": "Some of these results are doubtful; see the notes after them.", "structure": {"cell": {"a": 3.241, "c": 10.76}, "sites": [["Sc", "1a", 0, 0, 0], ["Sc", "2g", 0, 0, 0.2943], ["Mg", "1d", 0.5, 0.5, 0.5], ["Rh", "2h", 0.5, 0.5, 0.1528]], "relaxed_in": "r²SCAN", "starting_structure": "a calculated one, made by putting other elements into a structure from the Materials Project or the Crystallography Open Database and relaxing it with the learned potential PET-OMat", "slab": {"atoms": 60, "thickness_A": 16.2, "surface_cell": {"a": 6.48, "b": 10.76, "gamma": 90.0}}}, "values": {"surface_energy_J_per_m2": 1.51, "work_function_eV": 2.76, "tensile_surface_stress_averaged_over_directions_N_per_m": 1.4, "outer_atoms_move_out_from_slab_middle_A": {"Sc": {"least": -0.36, "greatest": -0.15}}}, "ground_state": {"method": "r²SCAN", "program": "dft", "energy_above_hull_meV_per_atom": 4, "magnetic_order": "none"}, "notes_on_the_results": {"notes": ["Relaxing forms new Sc–Rh bonds of 2.90 Å in place of severed ones.", "It moves Sc atoms by up to 2.4 Å, so the values are of a face that has rearranged, and may no longer end as it was cut."]}, "run_times": {"this_property": ["The learned potential PET-OMat, first guess at the structure, which DFT may not use (6 atoms): 11 s on 4 vCPUs (AMD EPYC).", "The learned potential PET-OMat, screening and relaxations of candidate slabs, 3 runs (at most 112 atoms): from 57 s (1 face) to 5.3 min (14 faces) on 16 vCPUs, summing to 7.6 min.", "r²SCAN relaxation in a fixed cell (6 atoms, 144 k-points, cell with vacuum, 4 steps): 11 s on 4 vCPUs (AMD EPYC 9R45).", "r²SCAN relaxation in a fixed cell, 4 runs (cell with vacuum): from 84 s (30 atoms, 48 k-points, 4 steps) to 11 min (60 atoms, 24 k-points, 6 steps) on 16 vCPUs (Intel Xeon), summing to 18 min.", "r²SCAN single point, 3 runs (6 atoms): from 13 s (289 k-points, cell with vacuum) to 46 s (1,785 k-points) on 4 vCPUs, summing to 74 s.", "r²SCAN single point, 6 runs: from 28 s (12 atoms, 1,080 k-points) to 4.3 min (60 atoms, 51 k-points, cell with vacuum) on 16 vCPUs (Intel Xeon), summing to 13 min.", "Together these used 10 vCPU-hours.", "These runs were for 5 cuts of its faces together."]}}